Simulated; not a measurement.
{"formula": "SrAu6Ga2", "space_group": "C2/m", "property": "optical response and colour of a metal", "method": {"name": "r²SCAN", "program": "dft", "known_error": "In our tests on 21 metals, its reflectance near 633 nm missed the measured one by 4 percentage points in the median, but by 19 to 28 in copper, TiN and AuAl₂, and in an earlier test by 38 in VN."}, "notes": ["The spectrum is that of independent particles, without local fields or spin–orbit coupling. The free electrons' damping isn't calculated, but taken as 0.1 eV. The transitions between bands are smeared by 0.1 eV, and their lifetimes, which would smooth peaks and dips, are left out.", "A reflectance is a flat surface's at normal incidence, and the colour is that of its mirror reflection in daylight. They and ε are means over polarisations. The film is free-standing and has that mean ε, and the sunlight is AM1.5G. The sphere is far smaller than the wavelength, and a value for a range is a mean over photon energy.", "r²SCAN puts the filled d bands of Au too high, so any transitions from them begin too low, in a true metal by some tenths of an eV.", "The lowest plasmon is taken as the first energy at which ε₁ rises through zero with an ε₂ under 2, or under 5 if that zero is sharp."], "values": {"unscreened_plasma_energy_of_free_electrons_eV": 5.4, "least_unscreened_plasma_energy_over_polarisations_eV": 4.88, "polarisation_of_plasmon_and_onset": "in the direction in which the crystal conducts best", "lowest_plasmon_eV": null, "interband_onset_eV": null, "reflectance_percent": {"450 nm": 58, "550 nm": 66, "633 nm": 70, "650 nm": 70}, "permittivity_at_633_nm": {"ε1": -13, "ε2": 16}, "interband_ε2": {"0.5 eV": 92, "0.75 eV": 58, "1 eV": 38, "1.25 eV": 27, "1.5 eV": 21, "2 eV": 15, "3 eV": 7.8, "5 eV": 4.8}, "plasmonic_quality_−ε1/ε2_at_633_nm": 0.8, "colour_CIELAB": {"L*": 85, "a*": 0, "b*": 7, "C*": 7}, "sunlight_absorbed_by_an_opaque_piece_percent": 30, "daylight_through_a_10_nm_film_percent": 31, "width_of_hyperbolic_range_eV": 0.0, "absorption_of_a_small_sphere_in_water_um2_per_um3": {"400 to 700 nm": 22, "700 to 1350 nm": 4.1}, "mean_interband_ε2_from_800_to_2500_nm": 44}, "structure": {"cell": {"a": 9.908, "b": 6.983, "c": 5.416, "beta": 95.32}, "sites": [["Sr", "2a", 0, 0, 0], ["Au", "4h", 0, 0.2865, 0.5], ["Au", "8j", 0.2416, 0.2911, 0.2534], ["Ga", "4i", 0.3851, 0, 0.1119]], "relaxed_in": "r²SCAN", "starting_structure": "a calculated one from the Alexandria database"}, "ground_state": {"method": "r²SCAN", "program": "dft", "energy_above_hull_meV_per_atom": 63, "magnetic_order": "none"}, "notes_on_the_results": {"notes": ["The free electrons' plasma energy is 5.40 eV (6.1 at 33° from a, 5.2 at 28° from c and 4.9 along b). The plasmon is given for light polarised in the direction in which the crystal conducts best. That polarisation's ε₁ first rises through zero at 8.22 eV, but with an ε₂ of 2.1 that is too damped to count as a plasmon. With such a loss a zero counts only if its width is under a fifth of its energy, and this one's width is 5.38 eV. That polarisation has no plasmon up to 23 eV.", "For light polarised in the direction in which the crystal conducts best, the ε₂ of the transitions between bands is already over 1 at 0.3 eV, the lowest energy that is looked at, so no onset is given.", "At 633 nm, by axis, ε is −19 + 13i at 48° from c, −13 + 17i at 42° from a and −6.8 + 19i along b. Depending on the polarisation, the reflectance runs from 61 to 79%, a contrast of 18 points.", "The absorption of a small sphere of it in water has no strong, clear peak between 0.5 and 5 eV, but rises to 91 μm² per μm³ by 5 eV. The sphere's plasmon needs ε₁ near −3.5 and a small ε₂.", "From 5.62 eV to 5.69 eV, ε₁ is negative for one polarisation and positive for another. But to count as hyperbolic it has to be larger in size than ε₂ in both, and no such range is 0.05 eV wide. Within that stretch it comes nearest at 5.64 eV, where ε is −1.4 + 3.9i along a and 0.02 + 4.7i along b."]}, "run_times": {"this_property": ["r²SCAN single point with independent-particle optics (9 atoms, 324 k-points, 136 bands, k·p interpolation between the k-points): 4.0 min on 4 vCPUs (AMD EPYC)."]}}